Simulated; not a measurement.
{"formula": "SrPd4CuSn2", "space_group": "R-3m", "property": "optical response and colour of a metal", "method": {"name": "r²SCAN", "program": "dft", "known_error": "In our tests on 21 metals, its reflectance near 633 nm missed the measured one by 4 percentage points in the median, but by 19 to 28 in copper, TiN and AuAl₂, and in an earlier test by 38 in VN."}, "notes": ["The spectrum is that of independent particles, without local fields or spin–orbit coupling. The free electrons' damping isn't calculated, but taken as 0.1 eV. The transitions between bands are smeared by 0.1 eV, and their lifetimes, which would smooth peaks and dips, are left out.", "A reflectance is a flat surface's at normal incidence, and the colour is that of its mirror reflection in daylight. They and ε are means over polarisations. The film is free-standing and has that mean ε, and the sunlight is AM1.5G. The sphere is far smaller than the wavelength, and a value for a range is a mean over photon energy.", "The lowest plasmon is taken as the first energy at which ε₁ rises through zero with an ε₂ under 2, or under 5 if that zero is sharp. The strongest peak of energy loss can lie far higher. Over 8 eV ε₁ often grazes zero, so the plasmon can be many eV wide, and another zero could have counted. Its energy hasn't been tested against measurement."], "values": {"unscreened_plasma_energy_of_free_electrons_eV": 5.56, "least_unscreened_plasma_energy_over_polarisations_eV": 3.64, "polarisation_of_plasmon_and_onset": "across c", "lowest_plasmon_eV": 11.68, "interband_onset_eV": null, "reflectance_percent": {"450 nm": 44, "550 nm": 54, "633 nm": 60, "650 nm": 62}, "permittivity_at_633_nm": {"ε1": -5.9, "ε2": 10}, "interband_ε2": {"0.5 eV": 60, "0.75 eV": 27, "1 eV": 15, "1.25 eV": 12, "1.5 eV": 11, "2 eV": 9.8, "3 eV": 6.6, "5 eV": 4.8}, "plasmonic_quality_−ε1/ε2_at_633_nm": 0.57, "colour_CIELAB": {"L*": 79, "a*": 1, "b*": 10, "C*": 10}, "sunlight_absorbed_by_an_opaque_piece_percent": 34, "daylight_through_a_10_nm_film_percent": 41, "width_of_hyperbolic_range_eV": 0.0, "absorption_of_a_small_sphere_in_water_um2_per_um3": {"400 to 700 nm": 32, "700 to 1350 nm": 4.8}, "mean_interband_ε2_from_800_to_2500_nm": 21}, "structure": {"cell": {"a": 4.469, "c": 27.113}, "sites": [["Sr", "3a", 0, 0, 0], ["Pd", "6c", 0, 0, 0.1348], ["Pd", "6c", 0, 0, 0.4076], ["Cu", "3b", 0, 0, 0.5], ["Sn", "6c", 0, 0, 0.236]], "relaxed_in": "r²SCAN", "starting_structure": "a calculated one from the Alexandria database"}, "ground_state": {"method": "r²SCAN", "program": "dft", "energy_above_hull_meV_per_atom": 65, "magnetic_order": "none"}, "notes_on_the_results": {"notes": ["The free electrons' plasma energy is 5.56 eV (6.3 across c and 3.6 along c). The plasmon is given for light polarised across c, where the crystal conducts best. That polarisation's ε₁ first rises through zero at 3.25 eV, but with an ε₂ of 5.7 that is too damped to count as a plasmon. The lowest zero that is sharp, or has little loss, is the plasmon at 11.68 eV.", "For light polarised across c, the ε₂ of the transitions between bands is already over 1 at 0.3 eV, the lowest energy that is looked at, so no onset is given. A clear window, in which it stays under 1 just above the plasmon, is looked for only where the plasmon lies under 5 eV.", "At 633 nm, depending on the polarisation, it reflects 61% across c and 58% along c, a contrast of 3 points.", "The absorption of a small sphere of it in water has no strong, clear peak between 0.5 and 5 eV, but rises to 76 μm² per μm³ by 5 eV. The sphere's plasmon needs ε₁ near −3.5 and a small ε₂.", "From 4.33 eV to 5.73 eV, ε₁ is negative for one polarisation and positive for another, and that is the widest of several such stretches. But to count as hyperbolic it has to be larger in size than ε₂ in both, and no such range is 0.05 eV wide. Within that stretch it comes nearest at 4.72 eV, where ε is −1.3 + 5.8i across c and 1.4 + 4.4i along c."]}, "run_times": {"this_property": ["r²SCAN single point with independent-particle optics (8 atoms, 400 k-points, 138 bands, k·p interpolation between the k-points): 1.7 min on 4 vCPUs (AMD EPYC)."]}}